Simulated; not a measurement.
{"formula": "C12H24CaCl2N6O7", "space_group": "C2", "property": "band gap under pressure", "method": {"name": "r²SCAN+rVV10, from cells of slightly less and more volume with the shape and atoms relaxed, at 0 K", "program": "dft", "known_error": "In our tests of r²SCAN on nine mostly stiff crystals without moments, the gap's dE/d ln V was on average 1.0 eV from the measured one and its dE/dP 7 meV per GPa, though a soft crystal's error per GPa can be many times that."}, "notes": ["Its molecules, chains or layers are only weakly bound to one another, so the modulus, and any slope per GPa, is rough.", "The remaining notes are on the crystal's structure and ground state.", "The gap in r²SCAN+rVV10 is typically 20 to 30% too narrow, by our tests."], "caution": "Some of these results are doubtful; see the notes after them.", "values": {"gap_slope_with_pressure_meV_per_GPa": -55.9, "gap_slope_with_log_volume_eV": 0.98, "least_direct_gap_slope_with_log_volume_eV": 0.53, "hydrostatic_bulk_modulus_GPa": 17.4}, "structure": {"cell": {"a": 20.561, "b": 5.013, "c": 10.651, "beta": 115.81}, "sites": [["Ca", "2a", 0, 0.0121, 0], ["C", "4c", 0.0766, 0.517, 0.9199], ["C", "4c", 0.1001, 0.3854, 0.8168], ["C", "4c", 0.1806, 0.3201, 0.8939], ["C", "4c", 0.2122, 0.1959, 0.8061], ["C", "4c", 0.2255, 0.9084, 0.6684], ["C", "4c", 0.2278, 0.7715, 0.21], ["O", "2b", 0, 0.9851, 0.5], ["O", "4c", 0.064, 0.763, 0.9063], ["O", "4c", 0.0743, 0.3689, 0.0126], ["O", "4c", 0.0872, 0.9511, 0.2351], ["N", "4c", 0.0858, 0.5665, 0.6979], ["N", "4c", 0.1836, 0.9678, 0.7298], ["N", "4c", 0.2205, 0.5866, 0.2977], ["H", "4c", 0.0324, 0.1024, 0.4816], ["H", "4c", 0.0339, 0.6364, 0.6564], ["H", "4c", 0.0692, 0.2021, 0.7764], ["H", "4c", 0.0779, 0.8033, 0.2846], ["H", "4c", 0.0941, 0.1069, 0.2951], ["H", "4c", 0.0928, 0.4735, 0.6183], ["H", "4c", 0.1208, 0.7352, 0.7238], ["H", "4c", 0.1793, 0.5769, 0.3261], ["H", "4c", 0.1856, 0.1873, 0.9791], ["H", "4c", 0.1898, 0.9322, 0.1671], ["H", "4c", 0.2101, 0.5024, 0.9412], ["H", "4c", 0.2182, 0.7405, 0.6002], ["Cl", "4c", 0.0919, 0.4408, 0.4113]], "relaxed_in": "r²SCAN+rVV10", "starting_structure": "a measured one from the Crystallography Open Database"}, "ground_state": {"method": "r²SCAN+rVV10", "program": "dft", "energy_above_hull_meV_per_atom": 126, "band_gap_eV": 4.91, "magnetic_order": "none"}, "notes_on_the_results": {"notes": ["With 2% less and more volume (steps of 0.02 in ln V), and the shape and atoms relaxed, the pressure changes by +0.37 and −0.33 GPa, which is a bulk modulus of 17.4 GPa. Each 1% of volume changes a by 0.24%, b by 0.35% and c by 0.20%, and the angles too.", "The r²SCAN+rVV10 gap changes by −23 meV when squeezed and by +16 meV when stretched, so dE/d ln V is 0.98 eV and dE/dP is −55.9 meV per GPa.", "The least direct gap changes by −11 meV when squeezed and by +11 meV when stretched, so its dE/d ln V is 0.53 eV and its dE/dP is −30.6 meV per GPa.", "A slope of under 1 eV in the volume is within the method's error, so even its sign is unsure."]}, "run_times": {"this_property": ["r²SCAN+rVV10 relaxation in a fixed cell, 9 runs (52 atoms, 80 k-points): from 27 s (1 step) to 2.0 min (10 steps) on 16 vCPUs (AMD EPYC), summing to 12 min.", "r²SCAN+rVV10 single point with band energies, 3 runs (52 atoms, 24 k-points, bands at 35 k-points): 21 to 24 s each on 16 vCPUs (AMD EPYC), summing to 67 s.", "Together these used 3.5 vCPU-hours."]}}